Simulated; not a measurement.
{"formula": "MnGeS3", "space_group": "P2_1/c", "property": "Bader charges", "method": {"name": "r²SCAN+rVV10, with Bader's analysis of the density", "program": "our DFT code", "known_error": "In our tests on over 100 crystals, our DFT code's and VASP's mean charges of an element differed by 0.01 e in the median, and by about 0.3 e at most, in perchlorates, where our DFT code's match a calculation with all the electrons."}, "notes": ["Sites are numbered by element in the order of the structure's list, and are given only where an element's atoms differ by 0.05 e or more.", "A Bader charge is not an oxidation state: in a salt it's usually smaller, and in an alloy it also counts how the atoms share the space.", "Our own script averages the atoms' charges, and gives any maximum of the density on a bond between two like atoms of a non-metal or metalloid to those atoms.", "The remaining notes are on the crystal's structure and ground state.", "A non-collinear magnetic order, of which none was calculated, may be lower.", "Without a U, the gap in r²SCAN+rVV10 of a compound with moments on an open d shell can be several times too narrow.", "r²SCAN+rVV10 can choose the wrong magnetic order, or give one to a crystal that really has none."], "caution": "The crystal's structure or ground state is in some doubt; see the notes after the results.", "values": {"mean_charges_e": {"Mn": 1.24, "Ge": 1.42, "S": -0.89}, "charges_of_unlike_sites_e": {"S1": -1.02, "S2": -0.93, "S3": -0.71}, "mean_basin_volumes_Å3": {"Mn": 13.3, "Ge": 12.7, "S": 30.0}}, "structure": {"cell": {"a": 8.57, "b": 8.349, "c": 6.698, "beta": 93.41}, "sites": [["Mn", "4e", 0.011, 0.066, 0.2147], ["Ge", "4e", 0.3041, 0.6971, 0.4934], ["S", "4e", 0.0816, 0.6631, 0.9577], ["S", "4e", 0.2148, 0.0532, 0.9764], ["S", "4e", 0.4651, 0.7544, 0.7534]], "relaxed_in": "r²SCAN+rVV10", "starting_structure": "a calculated one from the Open Quantum Materials Database"}, "ground_state": {"method": "r²SCAN+rVV10", "program": "our DFT code", "energy_above_hull_meV_per_atom": 62, "magnetic_order": "antiferromagnetic"}, "notes_on_the_results": {"notes": ["The basins leave out 3% of the cell, where the density is under 0.001 electrons per bohr³.", "The remaining notes are on the crystal's structure and ground state.", "The crystal's relaxation moved far from the starting structure."]}, "run_times": {"this_property": ["Our DFT code, r²SCAN+rVV10 single point with Bader charges (40 atoms, 48 k-points, spin-polarised): 1.7 min on 16 vCPUs (AMD EPYC)."]}}